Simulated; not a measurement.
{"formula": "RbGe2SiP3", "space_group": "Pmc2_1", "property": "relaxed structure and formation energy", "method": {"name": "r²SCAN+rVV10", "program": "dft"}, "notes": ["A learned potential took the relaxation's first steps, and DFT finished it. No distortion of lower symmetry was looked for, except any that an order of spins or orbitals brings, so the crystal may be unstable against one.", "The hull is built from a list of measured and predicted phases of these elements, in the same method. Most of those were relaxed by a learned potential and then loosely by DFT, which in a few left the potential's cell as it was.", "A label such as Ge1 counts that element's sites, in the structure's order.", "Our list of phases has no other structure of this formula, so none was compared."], "caution": "Some of these results are doubtful; see the notes after them.", "values": {"formation_energy_eV_per_atom": -0.264, "energy_above_hull_meV_per_atom": 56, "cohesive_energy_eV_per_atom": 3.75, "band_gap_eV": 1.07, "gap_is_direct": false, "least_direct_gap_eV": 1.54, "density_g_per_cm3": 3.23, "volume_Å3_per_atom": 25.82, "magnetic_order": "none", "dimensions_of_bonding": 3, "is_polar": true, "nearest_neighbours_Å": {"Si–P": 2.28, "Ge–P": 2.31, "Rb–P": 3.38}, "neighbours": {"Rb": "5 P (2 at 3.38, 1 at 3.50 and 2 at 3.53 Å) and 1 Ge at 3.47 Å", "Ge1": "2 P at 2.39 Å and 1 Si at 2.47 Å", "Ge2": "4 P (1 at 2.31, 2 at 2.33 and 1 at 2.34 Å) [GeP₄ tetrahedron, angles 102 to 116°]", "Si": "3 P (1 at 2.28 and 2 at 2.31 Å) and 1 Ge at 2.47 Å [SiP₃Ge tetrahedron, angles 101 to 123°]", "P1": "1 Si at 2.28 Å, 2 Ge at 2.33 Å and 1 Rb at 3.50 Å", "P2": "3 Ge (1 at 2.31 and 2 at 2.39 Å) and 2 Rb at 3.38 Å", "P3": "2 Si at 2.31 Å, 1 Ge at 2.34 Å and 2 Rb at 3.53 Å"}, "shortest_distances_of_other_pairs_Å": {"Rb–Rb": 3.61, "Ge–Ge": 3.61, "Si–Si": 3.61, "Rb–Si": 3.88}, "lowest_mixture_of_other_formulas": [{"formula": "RbGe3P3", "space_group": "Pnma", "share_of_atoms": 0.5, "formation_energy_eV_per_atom": -0.257, "structure_is_by_analogy": true}, {"formula": "RbSi2P3", "space_group": "C2/c", "share_of_atoms": 0.429, "formation_energy_eV_per_atom": -0.448, "structure_is_by_analogy": true}, {"formula": "Ge", "share_of_atoms": 0.071}], "energy_above_that_mixture_meV_per_atom": 56}, "structure": {"cell": {"a": 3.613, "b": 9.416, "c": 10.627}, "sites": [["Rb", "2a", 0, 0.1079, 0], ["Ge", "2a", 0, 0.2592, 0.2973], ["Ge", "2b", 0.5, 0.35, 0.5886], ["Si", "2a", 0, 0.4891, 0.862], ["P", "2a", 0, 0.3064, 0.7218], ["P", "2b", 0.5, 0.1845, 0.4286], ["P", "2b", 0.5, 0.4291, 0.987]], "relaxed_in": "r²SCAN+rVV10", "before_relaxation": {"source": "a calculated one, made by putting other elements into a structure from the Materials Project or the Crystallography Open Database and relaxing it with the learned potential PET-OMat", "space_group": "Pmc2_1", "cell": {"a": 3.677, "b": 9.563, "c": 10.859}, "sites": [["Rb", "2a", 0, 0.1112, 0], ["Ge", "2a", 0, 0.2518, 0.2987], ["Ge", "2b", 0.5, 0.3538, 0.5852], ["Si", "2a", 0, 0.4953, 0.8571], ["P", "2a", 0, 0.3151, 0.7173], ["P", "2b", 0.5, 0.1837, 0.4314], ["P", "2b", 0.5, 0.4315, 0.9768]]}}, "notes_on_the_results": {"notes": ["Through its 2 P, Ge1 shares corners with 4 Ge (Ge–P–Ge 98 to 103°). Through its 4 P, Ge2 shares corners with 4 Ge (Ge–P–Ge 102 to 103°) and 4 Si. Through its 3 P, Si shares corners with 4 Ge and 2 Si (Si–P–Si 103°). That count leaves out Rb.", "The formation energy is relative to bcc Rb, diamond Ge, diamond Si and black P (measured enthalpies usually start from red P or else from white P, which lies higher).", "No moments survive from a start with parallel spins.", "The band gap is indirect, from a point near k = (0, 0, 0.39) to the zone-boundary point k = (0.5, 0, 0). The least direct gap lies at a point near k = (0, 0, 0.37). Here k is in the reciprocal axes of the conventional cell.", "At its size, the gap in r²SCAN+rVV10 is typically 20 to 40% too narrow, by our tests, and can be under half the real one."], "on_the_method": {"known_error": "On compounds with a large volume per atom in our tests, it missed measured formation enthalpies by 0.06 eV per atom and volumes by 1.7% on average. Its competing phases and elements may have used any of our builds. Put on one zero, their energies agreed within 0.13 meV per atom in nine of ten, but about one magnetic run in fifty ended in another state."}}, "run_times": {"relaxation_and_ground_state": ["The learned potential PET-MAD, first guess at the structure, which DFT may not use (14 atoms): 13 s on 4 vCPUs (AMD EPYC).", "r²SCAN+rVV10 single point, 2 runs (14 atoms): 29 s (108 k-points) and 38 s (32 k-points, spin-polarised) on 4 vCPUs (Intel Xeon).", "r²SCAN+rVV10 relaxation (14 atoms, 32 k-points, 8 steps): 18 s on 16 vCPUs (Intel Xeon).", "r²SCAN+rVV10 single point with band energies (14 atoms, 32 k-points, bands at 68 k-points): 19 s on 16 vCPUs (Intel Xeon).", "r²SCAN+rVV10 single point with band energies, 2 runs (14 atoms, 32 k-points): 26 s (bands at 16 k-points) and 26 s (bands at 7 k-points) on 4 vCPUs (Intel Xeon).", "Together these used 19 vCPU-minutes."]}}